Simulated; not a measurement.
{"formula": "MnRhCuSn", "space_group": "F-43m", "property": "magnetic moments under pressure", "method": {"name": "r²SCAN, from cells of slightly less and more volume with the shape and atoms relaxed, at 0 K", "program": "dft", "known_error": "In our tests of r²SCAN on three strongly magnetic metals, the net moment's fall with pressure was within 12% of the measured one in two of them, but three times too small in YFe₂, and in 29 crystals whose d ln m/d ln V was 1 or more, another meta-GGA found no magnetic order in half, and typically differed by a factor of two in the rest."}, "notes": ["The values leave out spin–orbit coupling.", "The remaining notes are on the crystal's structure and ground state.", "r²SCAN can give a metal moments that are too large, or that the real one lacks, and can choose the wrong order."], "values": {"log_moment_slope_with_log_volume": 0.39, "hydrostatic_bulk_modulus_GPa": 146}, "structure": {"cell": {"a": 6.23}, "sites": [["Mn", "4a", 0, 0, 0], ["Rh", "4c", 0.25, 0.25, 0.25], ["Cu", "4d", 0.75, 0.75, 0.75], ["Sn", "4b", 0.5, 0.5, 0.5]], "relaxed_in": "r²SCAN", "starting_structure": "a calculated one from the Open Quantum Materials Database"}, "ground_state": {"method": "r²SCAN", "program": "dft", "energy_above_hull_meV_per_atom": 63, "magnetic_order": "ferromagnetic"}, "notes_on_the_results": {"notes": ["With 2% less and more volume (steps of 0.02 in ln V), and the shape and atoms relaxed, in the same magnetic order, the pressure changes by +3.06 and −2.78 GPa, which is a bulk modulus of 146 GPa.", "The integral of the spin density's size, which is 1.14 μB per atom, changes by −0.79% when squeezed and by +0.76% when stretched, so d ln m/d ln V is 0.39. The net moment changes by −0.035 and +0.035 μB per formula unit."]}, "run_times": {"this_property": ["r²SCAN relaxation in a fixed cell, 3 runs (4 atoms, 15×15×15 k-mesh, spin-polarised, 1 step): 8 to 18 s each on 16 vCPUs (Intel Xeon), summing to 35 s."]}}